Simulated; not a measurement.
{"property": "formation energy and charge levels of a defect in a 2D semiconductor or insulator", "host": "monolayer GaS (GaSe type)", "formula": "GaS", "defect": "an adatom of O", "symbol": "O_ad", "series": ["Adatoms on monolayer GaS, with what is put in changing", "Monolayers with O as an adatom, with the host changing"], "method": "Plane-wave PAW DFT in our DFT code, on a free-standing monolayer that repeats only in its plane, with no symmetry and no vibrations. r²SCAN+rVV10 made 97 rough relaxations in a cell of 48 sites at one k-point, from different sites, remade bonds, random moves and net spins, and from the lowest neutral shapes among 120 relaxations in the learned potential PET-MAD and in another. r²SCAN+rVV10 relaxed the lowest few at each charge in the main cell of 144 sites at Γ, and HSE06, which has no dispersion here, relaxed the lowest few of those, and each charge's shape at the next. r²SCAN+rVV10 also tried HSE06's lowest. rev-vdW-DF2 relaxed only r²SCAN+rVV10's lowest, or failing that HSE06's. Each of these three functionals has its own lattice, which is held. Forces were brought under 0.025 eV/Å. The charges from −2 to +2 were tried. The screened hybrid is a single point on HSE06's structure. It is r²SCAN with a share of exact exchange that follows the sheet's calculated screening, from 15% at short range to 100% at long range. Spin–orbit coupling is only in the values that name it, which are single points with any moment along the normal. Each listed charge's lowest state in the main cell was tested by our DFT code's search for lower electronic states. A charged cell is corrected to a lone defect by our own form of the dielectric-slab correction (after Komsa and others, Phys. Rev. X 4, 031044), with r²SCAN+rVV10's static polarisabilities and the far atoms' potentials.", "lab_check_and_known_error": "This kind missed its lab check for levels, sites and ionisation energies, and passed it for the type of doping. The levels were measured by tunnelling in Mo and W dichalcogenides on substrates, while these sheets are free, and are themselves uncertain by 0.1 to 0.35 eV. With spin–orbit shifts added, HSE06's one-electron levels missed 21 measured depths by 0.30 eV on average (14% of the gap, against a mark of 10%), mostly by being shallower, and ordered 87% of clearly different pairs rightly. Its charge transition levels missed 12 by 0.29 eV (15%), the screened hybrid's by 0.27 (14%), and both ordered only 55% rightly. HSE06 had the measured type of doping in 24 of 26 cases, and the site, shape or spin in 10 of 14, some of them measured on thicker crystals, and two hosts' ionisation energies missed by 3% on average. Before doubtful measurements were set aside those were 25 of 29, 10 of 15 and, for three hosts, 6%. No formation energy was checked against a measurement. In r²SCAN+rVV10, and mostly in Mo and W dichalcogenides, a cell about twice as large moved formation energies and levels by 0.02 eV on average (under 1% of the mean energy or gap), though a shallow carrier's can move by 0.2. In that functional VASP repeated 49 formation energies to 0.02 eV on average (0.7% of their mean size), and 99 levels to under 0.01 eV (0.3% of the gap). In 59 cases from across this kind, a search with three times the starts found an HSE06 state that was over 0.1 eV lower (4% of a typical gap) at 10 of 195 charges, by up to 0.85 eV, though at none in a Mo or W dichalcogenide.", "definitions": "A defect counts as named while its guests stay near their sites and no other atom leaves its own by most of a bond. Other defects of the same atoms, such as swaps, weren't searched in full. Charge transition levels are thermodynamic, between the lowest shapes and spins found at each charge, and include the weakly screened energy of charging a sheet in vacuum. Of the band gaps, only the screened hybrid's and G₀W₀'s have that energy too, so a level just beyond another method's edge (a negative depth) can be inside a free sheet's gap. The screened hybrid's depths can be a few tenths of an eV too large, as its gap is mostly wider than G₀W₀'s and lacks spin–orbit coupling. A substrate or a dielectric would narrow the gap, and make donors and acceptors shallower. A carrier spreads over the cell if its mean weight on the outer half of the atoms is over 60% of that on all. A charge that is only such a carrier isn't counted, and a method that doesn't hold a charge has no value for its levels. A defect that is positive at mid-gap acts as a donor, and one that is negative as an acceptor, while a neutral one may still be a deep trap. There two charges are given where a level lies within 0.1 eV, and a neutral defect's spread carrier counts as given up. The screening length is 2π times the in-plane polarisability. One-electron levels are Kohn–Sham eigenvalues above that method's valence band, aligned by the far atoms with no charge correction. They're among the ten bands on either side of the last filled one, less those that spread over the cell. Without spin or spin–orbit coupling each holds two electrons. HSE06's solid reservoirs have r²SCAN+rVV10's cells, which are scaled to its own minimum unless they hold layers, chains or molecules. In a limit that is rich in one of the host's elements, the monolayer sets the other's, and no further compound is considered. A method in which the monolayer is unstable against its elements has no such limits. Heights count from the bent sheet, and nearest atoms are in Å from the defect's middle, with z along the normal. Moments are Hirshfeld's. A small v is a vacancy.", "notes": ["In HSE06 and r²SCAN+rVV10 neutral O_ad is metastable, since the same atoms are lower as another defect, which is described at the end. No barrier between them was calculated, and no other neutral value is of that form.", "O_ad(-2) is counted, in r²SCAN+rVV10 and the runs that start from it, with another shape. There: One O lies 1.96 Å beyond the sheet's outer plane of atoms, leaning from its nearest atom, with 1 S at 1.51 Å. The sheet bends by 0.1 Å across the cell.", "At the charge +2, r²SCAN+rVV10 didn't hold a further hole at the defect, though a run held it with the same atoms as another defect."], "host_values": {"lattice_constants_Å": {"HSE06": [3.598], "r²SCAN+rVV10": [3.577], "rev-vdW-DF2": [3.61]}, "bonds_in_HSE06_Å": {"Ga–S": [2.33], "Ga–Ga": [2.46]}, "band_gap_eV": {"HSE06": 3.24, "screened hybrid": 4.29, "r²SCAN+rVV10": 2.81, "rev-vdW-DF2": 2.43, "r²SCAN+rVV10 with spin–orbit coupling": 2.8, "G₀W₀ from r²SCAN, on HSE06's structure": 4.25}, "valence_band_from_the_vacuum_eV": {"HSE06": -6.78, "screened hybrid": -7.34, "r²SCAN+rVV10": -6.49, "rev-vdW-DF2": -6.45, "r²SCAN+rVV10 with spin–orbit coupling": -6.49}, "static_screening_length_in_r²SCAN+rVV10_Å": 32.8, "carriers_trapped_by_the_perfect_sheet": {"about": "In the same cells and methods, the sheet with no defect was searched for a pair of holes or of electrons that traps itself, from joined atoms and broken bonds, and in HSE06 for a single carrier, from a few distortions. A positive depth means that they are lower trapped than in the band, and a negative one that the state is metastable. No barrier to trapping was calculated, and none of this was checked against a measurement.", "states": [{"carriers": "two electrons", "structure_in_HSE06": "Of the host's atoms, these have drawn together: Ga–Ga from 4.36 to 2.71 Å. Of the host's atoms, these have drawn apart: Ga–S from 2.33 to 3.26 Å and Ga–S from 2.33 to 3.27 Å.", "transition": "(0/-2)", "below_the_conduction_band_eV": {"HSE06": -0.64, "screened hybrid": -0.13, "r²SCAN+rVV10": -0.77}}, {"carriers": "a hole", "structure_in_HSE06": "No bond is made or broken. The largest moment is 0.12 μB, on Ga.", "transition": "(+1/0)", "above_the_valence_band_eV": {"HSE06": -0.27, "screened hybrid": 0.25}}, {"carriers": "two holes", "structure_in_HSE06": "Of the host's atoms, these have drawn apart: Ga–Ga from 2.46 to 4.32 Å.", "transition": "(+2/0)", "above_the_valence_band_eV": {"HSE06": -0.43, "screened hybrid": 0.01, "r²SCAN+rVV10": -0.83}}]}, "formation_energy_eV_per_formula_unit": {"HSE06": -1.55, "r²SCAN+rVV10": -1.46, "rev-vdW-DF2": -1.28}}, "formation_energy_when_neutral_eV": {"caution": "Some of these results are doubtful; see the notes after them.", "from O₂ gas": {"HSE06": -0.06, "r²SCAN+rVV10": -0.16, "rev-vdW-DF2": -0.29}, "notes_on_the_results": {"caution": ["At the charge 0 the same atoms were 2.3 eV lower as another defect, in HSE06, which isn't counted."]}}, "energy_released_as_the_free_neutral_atom_joins_the_sheet_eV": {"HSE06": 2.77, "r²SCAN+rVV10": 2.99, "rev-vdW-DF2": 3.37}, "charge_with_the_Fermi_level_at_mid_gap": {"HSE06": "0", "screened hybrid": "0", "r²SCAN+rVV10": "0", "rev-vdW-DF2": "0"}, "charges_stable_within_the_gap": {"HSE06": [0], "screened hybrid": [0, -1]}, "charge_transition_levels": [{"transition": "(+1/0)", "caution": "Some of these results are doubtful; see the notes after them.", "from_the_vacuum_eV": {"HSE06": -7.38, "screened hybrid": -7.48}, "above_the_valence_band_eV": {"HSE06": -0.6, "screened hybrid": -0.14}, "below_the_conduction_band_eV": {"HSE06": 3.84, "screened hybrid": 4.44}, "notes_on_the_results": {"caution": ["In HSE06 and the screened hybrid the perfect sheet's own level for trapped holes is deeper than this one or within 0.2 eV of it, so in this step the defect holds them little better, if at all. At the charge 0 the same atoms were 2.3 eV lower as another defect, in HSE06, which isn't counted."]}}, {"transition": "(0/-1)", "caution": "Some of these results are doubtful; see the notes after them.", "from_the_vacuum_eV": {"HSE06": -3.35, "screened hybrid": -3.36, "r²SCAN+rVV10": -3.46, "rev-vdW-DF2": -3.72, "r²SCAN+rVV10 with spin–orbit coupling": -3.46}, "above_the_valence_band_eV": {"HSE06": 3.42, "screened hybrid": 3.97, "r²SCAN+rVV10": 3.04, "rev-vdW-DF2": 2.72, "r²SCAN+rVV10 with spin–orbit coupling": 3.03}, "below_the_conduction_band_eV": {"HSE06": -0.18, "screened hybrid": 0.32, "r²SCAN+rVV10": -0.23, "rev-vdW-DF2": -0.29, "r²SCAN+rVV10 with spin–orbit coupling": -0.23}, "notes_on_the_results": {"caution": ["At the charge 0 the same atoms were 2.3 eV lower as another defect, in HSE06, which isn't counted. At the charge -1 the same atoms were 2.0 eV lower as another defect, in r²SCAN+rVV10's rough search, which isn't counted."]}}, {"transition": "(-1/-2)", "caution": "Some of these results are doubtful; see the notes after them.", "from_the_vacuum_eV": {"HSE06": -3.03, "screened hybrid": -3.04, "r²SCAN+rVV10": -3.05, "rev-vdW-DF2": -3.43, "r²SCAN+rVV10 with spin–orbit coupling": -3.05}, "above_the_valence_band_eV": {"HSE06": 3.75, "screened hybrid": 4.29, "r²SCAN+rVV10": 3.45, "rev-vdW-DF2": 3.01, "r²SCAN+rVV10 with spin–orbit coupling": 3.44}, "below_the_conduction_band_eV": {"HSE06": -0.51, "screened hybrid": 0.0, "r²SCAN+rVV10": -0.64, "rev-vdW-DF2": -0.58, "r²SCAN+rVV10 with spin–orbit coupling": -0.64}, "notes_on_the_results": {"caution": ["In HSE06 and the screened hybrid the perfect sheet's own level for trapped electrons is deeper than this one or within 0.2 eV of it, so in this step the defect holds them little better, if at all. At the charge -2, r²SCAN+rVV10 has another shape or spin than HSE06, and rev-vdW-DF2 starts from that. At the charge -1 the same atoms were 2.0 eV lower as another defect, in r²SCAN+rVV10's rough search, which isn't counted. At the charge -2 the same atoms were 2.9 eV lower as another defect, in r²SCAN+rVV10's rough search, which isn't counted."]}}], "agreement_of_the_methods": "HSE06, r²SCAN+rVV10 and rev-vdW-DF2 agree on the sign of the formation energy from the elements, and span 0.23 eV, or 79% of the largest. HSE06, screened hybrid, r²SCAN+rVV10 and rev-vdW-DF2 agree on its charge at mid-gap. From the vacuum, the 2 functionals' (+1/0) levels span 0.10 eV, or 3% of HSE06's gap. From the vacuum, the 4 functionals' (0/-1) levels span 0.37 eV, or 11% of HSE06's gap. From the vacuum, the 4 functionals' (-1/-2) levels span 0.40 eV, or 12% of HSE06's gap.", "states": [{"charge": 1, "method": "HSE06", "net_spin_μB": 1, "structure": "One O lies 1.32 Å beyond the sheet's outer plane of atoms, in line with a site of S along the normal, with 1 S at 1.50 Å.", "largest_moments_μB": ["O 0.28", "S 0.15", "Ga 0.10", "Ga 0.10", "S 0.08", "S 0.08"], "Bader_charges_e": ["O -1.12"], "one_electron_levels_in_the_gap_eV": {"HSE06": ["2.97: up, empty, 62% on Ga, 36% on S", "0.39: down, empty, 43% on S, 33% on Ga, 24% on O", "3.01: down, empty, 62% on Ga, 37% on S"]}, "charge_correction_eV": 0.75, "nearest_atoms": ["O 0.00 0.00 3.58", "S 0.00 0.15 2.10", "Ga 0.00 -2.12 1.20", "Ga -1.96 1.20 1.17", "Ga 1.97 1.20 1.17"]}, {"charge": 0, "method": "HSE06", "net_spin_μB": 0, "structure": "One O lies 0.38 Å beyond the sheet's outer plane of atoms, with 1 S at 1.58 Å and 1 Ga at 1.87 Å. Of the host's atoms, these have drawn apart: Ga–S from 2.33 to 3.11 Å.", "Bader_charges_e": ["O -1.28"], "one_electron_levels_in_the_gap_eV": {"HSE06": ["3.15: empty, 60% on Ga, 38% on S"], "r²SCAN+rVV10 with spin–orbit coupling": ["2.68 (×2): empty"]}, "nearest_atoms": ["O 0.00 0.00 2.79", "S 0.00 1.58 2.66", "Ga 0.00 -1.29 1.44", "S 1.87 -2.29 2.37", "S -1.87 -2.29 2.37", "Ga -1.83 2.17 1.32", "Ga 1.83 2.17 1.32"], "next_states_found": [{"higher_by_eV": {"HSE06": 0.34}, "net_spin_μB": 0, "structure": "One O lies 1.43 Å beyond the sheet's outer plane of atoms, in line with a site of S along the normal, with 1 S at 1.49 Å."}]}, {"charge": -1, "method": "HSE06", "net_spin_μB": 1, "structure": "One O lies 0.52 Å beyond the sheet's outer plane of atoms, with 1 S at 1.59 Å and 1 Ga at 1.90 Å. Of the host's atoms, these have drawn apart: Ga–S from 2.33 to 3.05 Å.", "largest_moments_μB": ["Ga 0.14", "Ga 0.13", "S 0.09", "Ga 0.08", "Ga 0.07"], "Bader_charges_e": ["O -1.28"], "one_electron_levels_in_the_gap_eV": {"HSE06": ["0.02: up, filled, 64% on S, 35% on Ga", "0.07 (×2): up, filled, 64% on S, 35% on Ga", "2.60: up, filled, 60% on Ga, 37% on S", "0.06 (×2): down, filled, 64% on S, 35% on Ga", "0.10: down, filled, 63% on S, 36% on Ga"], "r²SCAN+rVV10 with spin–orbit coupling": ["0.04 (×3): filled", "0.07 (×3): filled", "0.10: filled", "2.32: filled", "2.74: empty"]}, "charge_correction_eV": 0.78, "nearest_atoms": ["O 0.00 0.00 2.95", "S -0.13 1.58 2.85", "Ga -0.28 -1.13 1.45", "S 1.64 -2.26 2.35", "Ga 1.59 2.15 1.39", "S -2.08 -2.26 2.40", "Ga -1.92 1.90 1.34", "S 3.38 0.99 2.37"]}, {"charge": -2, "method": "HSE06", "net_spin_μB": 0, "structure": "One O lies 0.71 Å beyond the sheet's outer plane of atoms, with 1 S at 1.60 Å and 1 Ga at 1.97 Å. Of the host's atoms, these have drawn together: Ga–Ga from 3.60 to 2.61 Å. Of the host's atoms, these have drawn apart: Ga–S from 2.33 to 2.94 Å and Ga–S from 2.33 to 3.02 Å.", "Bader_charges_e": ["O -1.26"], "one_electron_levels_in_the_gap_eV": {"HSE06": ["0.00: filled, 62% on S, 33% on Ga, 5% on O", "0.05: filled, 62% on S, 37% on Ga", "0.12: filled, 60% on S, 35% on Ga", "0.17: filled, 61% on S, 30% on Ga, 9% on O", "0.25: filled, 58% on S, 32% on Ga, 10% on O", "0.30: filled, 65% on S, 35% on Ga", "1.90: filled, 58% on Ga, 38% on S"], "r²SCAN+rVV10 with spin–orbit coupling": ["0.05 (×4): filled", "0.19 (×2): filled", "0.25 (×2): filled", "0.62 (×2): filled", "0.90 (×2): filled", "1.56 (×2): filled"]}, "charge_correction_eV": 3.16, "nearest_atoms": ["O 0.00 0.00 3.12", "S -0.24 1.57 3.01", "Ga -0.66 -0.92 1.51", "S 1.42 -2.26 2.36", "Ga -1.93 1.35 1.31", "Ga 1.38 2.15 1.46", "S -2.30 -2.32 2.45", "S 3.21 0.96 2.36"], "next_states_found": [{"higher_by_eV": {"HSE06": 0.04}, "net_spin_μB": 0, "structure": "One O lies 1.95 Å beyond the sheet's outer plane of atoms, leaning from its nearest atom, with 1 S at 1.50 Å. Of the host's atoms, these have drawn apart: Ga–S from 2.33 to 2.80 Å. The sheet bends by 0.2 Å across the cell."}]}], "lowest_neutral_shapes_of_the_search": [{"method": "r²SCAN+rVV10, roughly, in the small cell", "above_the_lowest_eV": 0.0, "net_spin_μB": 0, "structure": "One O lies 0.41 Å beyond the sheet's outer plane of atoms, with 1 S at 1.59 Å and 1 Ga at 1.87 Å. Of the host's atoms, these have drawn apart: Ga–S from 2.33 to 3.08 Å."}, {"method": "r²SCAN+rVV10, roughly, in the small cell", "above_the_lowest_eV": 0.2, "net_spin_μB": 0, "structure": "One O lies 1.42 Å beyond the sheet's outer plane of atoms, in line with a site of S along the normal, with 1 S at 1.50 Å."}], "the_same_neutral_atoms_as_another_defect": {"lower_by_eV": {"HSE06": 2.34, "r²SCAN+rVV10": 2.44}, "method": "HSE06", "net_spin_μB": 0, "structure": "One O lies in the sheet's middle plane, bridging two atoms, with 2 Ga at 1.76 Å. Of the host's atoms, these have drawn apart: Ga–Ga from 2.46 to 3.48 Å."}, "run_times": ["r²SCAN+rVV10 single point in our DFT code (48 atoms): 14 s on 4 vCPUs (AMD EPYC).", "r²SCAN+rVV10 rough relaxations of the search, up to eight in turn, in our DFT code, 16 runs (49 atoms): 51 to 911 s each on 4 vCPUs (AMD EPYC, Intel Xeon).", "relaxations with a learned potential, and not DFT (49 atoms): 3 s on one shared H100.", "relaxations with the learned potential PET-MAD, and not DFT (49 atoms): 108 s on 16 vCPUs (AMD EPYC).", "r²SCAN+rVV10 single point in our DFT code, 5 runs (144 to 145 atoms): 40 to 173 s each on 16 vCPUs (AMD EPYC).", "r²SCAN+rVV10 relaxation in our DFT code, 12 runs (145 atoms): 111 to 590 s each on 16 vCPUs (AMD EPYC, Intel Xeon).", "HSE06 single point in our DFT code (144 atoms): 17 s on one H200.", "HSE06 relaxation in our DFT code, 5 runs (145 atoms): 14 to 32 s each on one H200.", "HSE06 relaxation in our DFT code, 5 runs (145 atoms): 381 to 856 s each on 16 vCPUs (AMD EPYC).", "r²SCAN+rVV10 search for a lower electronic state in our DFT code, 5 runs (145 atoms): 183 to 314 s each on 16 vCPUs (AMD EPYC, Intel Xeon).", "HSE06 search for a lower electronic state in our DFT code, 3 runs (145 atoms): 50 to 51 s each on one H200.", "HSE06 relaxation in our DFT code, 2 runs (145 atoms): 17 to 60 s each on one H100.", "HSE06 search for a lower electronic state in our DFT code (145 atoms): 54 s on one H100.", "screened hybrid single point in our DFT code (144 atoms): 36 s on one H200.", "screened hybrid single point with a search for a lower electronic state in our DFT code (145 atoms): 152 s on one H100.", "rev-vdW-DF2 single point in our DFT code (144 atoms): 67 s on 16 vCPUs (AMD EPYC).", "rev-vdW-DF2 relaxation with a search for a lower electronic state in our DFT code, 4 runs (145 atoms): 74 to 370 s each on 16 vCPUs (AMD EPYC).", "screened hybrid single point with a search for a lower electronic state in our DFT code, 2 runs (145 atoms): 55 to 137 s each on one H200.", "r²SCAN+rVV10 spin–orbit single point in our DFT code (144 atoms): 14 s on one H200.", "r²SCAN+rVV10 spin–orbit single point with a search for a lower electronic state in our DFT code, 2 runs (145 atoms): 14 to 38 s each on one H200.", "HSE06 search for a lower electronic state in our DFT code, 2 runs (145 atoms): 1,623 to 1,907 s each on 32 vCPUs (Intel Xeon).", "screened hybrid single point with a search for a lower electronic state in our DFT code (145 atoms): 1,945 s on 32 vCPUs (Intel Xeon).", "r²SCAN+rVV10 spin–orbit single point with a search for a lower electronic state in our DFT code (145 atoms): 324 s on 32 vCPUs (Intel Xeon)."]}